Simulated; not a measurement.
{"formula": "Ni2GaO4", "space_group": "Fd-3m", "property": "phonon spectrum", "method": {"name": "harmonic phonons by finite displacements in r²SCAN+U", "program": "The DFT code for the forces and phonopy 4.13 for the interpolation, with our own scripts for the force constants and sums", "known_error": "In our tests on crystals that r²SCAN makes magnetic metals, the highest optical frequency at Γ, without any longitudinal shift, was typically 4% from the measured one and at worst 19% (12 crystals), but it gave a stable ferromagnet (hcp Co) a large imaginary mode in two programs."}, "notes": ["The force constants are from frozen waves at 3 distinct wavevectors, on a superlattice that is at least 11 Å across.", "The electrons are smeared by 0.15 eV, which weakens any anomaly that comes from the Fermi surface.", "The sums over the modes are given whether or not the crystal survives to each temperature, and leave out anharmonicity, thermal expansion, the electrons' part and the spins' part.", "The k-points can move a metal's low modes far: in our tests a denser mesh raised one by half in one metal, and made a large imaginary one real in another.", "The spectrum is that of this magnetic state, and weak moments that the real metal lacks could hide an instability.", "An instability that the Fermi surface causes between the calculated wavevectors could be missed, as could a weak one to a uniform strain.", "The Debye temperature is that of a Debye spectrum with the same mean frequency, and can lie far from the usual one, which rests on the sound waves.", "The dispersion's lines are in the reciprocal axes of the conventional cell, and run from Γ up to the wave that doubles the primitive cell. A point with * is interpolated, which is least sure for the lowest branches, and can make a real mode imaginary.", "The remaining notes are on the crystal's structure and ground state.", "r²SCAN+U can choose the wrong magnetic order, or give one to a crystal that really has none."], "caution": "Some of these results are doubtful; see the notes after them.", "values": {"has_imaginary_modes": false, "highest_frequency_cm-1": 689, "optical_frequencies_at_gamma_cm-1": [149, 149, 149, 185, 185, 185, 192, 192, 192, 247, 247, 247, 264, 264, 285, 285, 330, 330, 330, 379, 380, 380, 380, 436, 436, 436, 468, 468, 468, 492, 492, 519, 519, 519, 605, 605, 605, 683, 689], "frequencies_at_zone_boundary_cm-1": {"L": [100, 100, 108, 108, 175, 178, 186, 186, 222, 237, 237, 238, 238, 239, 252, 269, 269, 308, 308, 313, 320, 330, 330, 337, 337, 361, 401, 401, 407, 409, 458, 458, 479, 479, 542, 542, 549, 585, 585, 617, 655, 679], "X": [126, 126, 155, 155, 168, 168, 194, 194, 206, 206, 233, 233, 234, 234, 236, 236, 238, 238, 289, 289, 296, 296, 341, 341, 356, 356, 405, 405, 436, 436, 457, 457, 458, 458, 557, 557, 575, 575, 606, 606, 653, 653]}, "dispersion_cm-1": {"(ζ, 0, 0)": {"ζ = 0": [0, 0, 0, 149, 149, 149, 185, 185, 185, 192, 192, 192, 247, 247, 247, 264, 264, 285, 285, 330, 330, 330, 379, 380, 380, 380, 436, 436, 436, 468, 468, 468, 492, 492, 519, 519, 519, 605, 605, 605, 683, 689], "ζ = 1/2*": [72, 72, 124, 152, 152, 171, 180, 180, 201, 203, 204, 204, 240, 256, 261, 277, 292, 292, 304, 311, 311, 326, 334, 334, 355, 367, 410, 410, 432, 439, 459, 459, 477, 483, 537, 537, 554, 595, 595, 600, 670, 681], "ζ = 1": [126, 126, 155, 155, 168, 168, 194, 194, 206, 206, 233, 233, 234, 234, 236, 236, 238, 238, 289, 289, 296, 296, 341, 341, 356, 356, 405, 405, 436, 436, 457, 457, 458, 458, 557, 557, 575, 575, 606, 606, 653, 653]}, "(ζ, ζ, 0)": {"ζ = 0": [0, 0, 0, 149, 149, 149, 185, 185, 185, 192, 192, 192, 247, 247, 247, 264, 264, 285, 285, 330, 330, 330, 379, 380, 380, 380, 436, 436, 436, 468, 468, 468, 492, 492, 519, 519, 519, 605, 605, 605, 683, 689], "ζ = 1/2*": [76, 107, 145, 146, 168, 172, 184, 193, 196, 198, 202, 249, 252, 259, 279, 284, 289, 291, 295, 298, 304, 308, 323, 344, 350, 364, 381, 402, 421, 433, 436, 461, 476, 477, 537, 555, 556, 578, 601, 605, 661, 676], "ζ = 1": [126, 126, 155, 155, 168, 168, 194, 194, 206, 206, 233, 233, 234, 234, 236, 236, 238, 238, 289, 289, 296, 296, 341, 341, 356, 356, 405, 405, 436, 436, 457, 457, 458, 458, 557, 557, 575, 575, 606, 606, 653, 653]}, "(ζ, ζ, ζ)": {"ζ = 0": [0, 0, 0, 149, 149, 149, 185, 185, 185, 192, 192, 192, 247, 247, 247, 264, 264, 285, 285, 330, 330, 330, 379, 380, 380, 380, 436, 436, 436, 468, 468, 468, 492, 492, 519, 519, 519, 605, 605, 605, 683, 689], "ζ = 1/4*": [50, 50, 121, 144, 144, 170, 178, 185, 185, 208, 208, 212, 252, 252, 271, 271, 280, 300, 300, 311, 319, 319, 357, 357, 360, 368, 418, 418, 425, 433, 462, 462, 484, 484, 533, 535, 535, 595, 595, 607, 673, 685], "ζ = 1/2": [100, 100, 108, 108, 175, 178, 186, 186, 222, 237, 237, 238, 238, 239, 252, 269, 269, 308, 308, 313, 320, 330, 330, 337, 337, 361, 401, 401, 407, 409, 458, 458, 479, 479, 542, 542, 549, 585, 585, 617, 655, 679]}}, "density_of_states": {"bin_width_cm-1": 40, "percent_of_modes": [0, 1, 3, 6, 11, 7, 12, 11, 7, 6, 6, 9, 1, 6, 5, 3, 4, 1]}, "mean_frequency_cm-1": 345, "mean_frequency_by_element_cm-1": {"Ni": 264, "Ga": 232, "O": 415}, "debye_temperature_of_the_mean_frequency_K": 663, "widest_gap_cm-1": 34, "branch_groups": [{"branches": 34, "range_cm-1": [0, 492], "kinetic_energy_percent": {"O": 49, "Ni": 34, "Ga": 17}}, {"branches": 6, "range_cm-1": [519, 617], "kinetic_energy_percent": {"O": 90}}, {"branches": 2, "range_cm-1": [651, 689], "kinetic_energy_percent": {"O": 96}}], "zero_point_energy_meV_per_atom": 64.2, "vibrational_free_energy_meV_per_atom": {"50 K": 64, "100 K": 63, "200 K": 56, "298 K": 41, "600 K": -42, "1000 K": -208}, "vibrational_entropy_J_per_K_mol_atoms": {"50 K": 0.6, "100 K": 3.4, "200 K": 11.2, "298 K": 18.2, "600 K": 33.4, "1000 K": 45.6}, "isochoric_heat_capacity_J_per_K_mol_atoms": {"50 K": 1.8, "100 K": 7.1, "200 K": 15.4, "298 K": 19.5, "600 K": 23.3, "1000 K": 24.3}, "isochoric_specific_heat_at_298_K_J_per_g_K": 0.544, "mean_on_site_force_constant_N_per_m": {"Ni": 279, "Ga": 281, "O": 183}, "rms_displacement_along_one_axis_at_298_K_Å": {"Ni": 0.063, "Ga": 0.067, "O": 0.081}, "rms_displacement_along_one_axis_at_0_K_Å": {"Ni": 0.036, "Ga": 0.036, "O": 0.056}}, "structure": {"origin_choice": 2, "cell": {"a": 8.224}, "sites": [["Ni", "16c", 0, 0, 0], ["Ga", "8b", 0.375, 0.375, 0.375], ["O", "32e", 0.2439, 0.2439, 0.2439]], "relaxed_in": "r²SCAN+U (U = 2.4 eV on Ni)", "starting_structure": "a calculated one from the Open Quantum Materials Database"}, "ground_state": {"method": "r²SCAN+U", "program": "dft", "energy_above_hull_meV_per_atom": 14, "magnetic_order": "ferromagnetic"}, "notes_on_the_results": {"notes": ["The zone's boundary is listed only where a wave doubles the cell. The softest mode there has 52% of its kinetic energy on Ni, 28% on O and 20% on Ga, and moves the atoms mostly across the wavevector. Ni moves furthest.", "It's calculated as a metal, without LO–TO splitting, so if the real crystal has a gap, the top of each band of modes may be too low.", "The forces are those of its calculated ferromagnetic order at 0 K.", "The remaining notes are on the crystal's structure and ground state.", "Learned potentials relaxed some other structures of this formula and put them higher, and DFT didn't calculate them, so one may still be lower.", "The crystal comes out as a metal with its U, which suits insulators: a U favours moments, and an order of charges or orbitals that would open a gap can be missed."]}, "run_times": {"this_property": ["r²SCAN+U single point (14 atoms, 864 k-points, spin-polarised): 44 s on 4 vCPUs (Intel Xeon).", "r²SCAN+U single point, 14 runs (spin-polarised): from 79 s (14 atoms, 864 k-points) to 7.9 min (28 atoms, 432 k-points) on 16 vCPUs, summing to 54 min.", "phonopy, phonon spectrum and thermal properties from given force constants (14 atoms): 2 s on 4 vCPUs (AMD EPYC).", "phonopy, phonon density of states from given force constants (14 atoms): 2 s on 4 vCPUs (AMD EPYC).", "phonopy, phonon dispersion from given force constants (14 atoms): 1 s on 4 vCPUs (AMD EPYC).", "Together these used 15 vCPU-hours."]}}